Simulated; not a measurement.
{"property": "formation energy and charge levels of a defect in a 2D semiconductor or insulator", "host": "monolayer MoS₂ (2H) under 4% biaxial tension", "formula": "MoS2", "defect": "Co on a site of Mo", "symbol": "Co_Mo", "series": ["Atoms on a site of Mo, in monolayer MoS₂ under 4% biaxial tension, with what is put in changing", "Co_Mo in monolayer MoS₂, with the biaxial strain changing"], "method": "Plane-wave PAW DFT in our DFT code, on a free-standing monolayer that repeats only in its plane, with no symmetry and no vibrations. r²SCAN+rVV10 made 103 rough relaxations in a cell of 48 sites at one k-point, from different sites, remade bonds, random moves and net spins, and from the lowest neutral shapes among 120 relaxations in a learned potential. The search had no starts from the learned potential PET-MAD. In 3,051 other cases its starts gave a neutral form over 0.1 eV (4% of a typical gap) below the other first starts' in 1.0%, and such a form of another defect in 2.4%. That test covered only neutral states. r²SCAN+rVV10 relaxed the lowest few at each charge in the main cell of 108 sites at Γ, and HSE06, which has no dispersion here, relaxed the lowest few of those, and each charge's shape at the next. r²SCAN+rVV10 also tried HSE06's lowest. rev-vdW-DF2 relaxed only r²SCAN+rVV10's lowest, or failing that HSE06's. Each of these three functionals has its own lattice, which is strained and held. Forces were brought under 0.025 eV/Å. The charges from −2 to +2 were tried. The screened hybrid is a single point on HSE06's structure. It is r²SCAN with a share of exact exchange that follows the sheet's calculated screening, from 5% at short range to 100% at long range. Spin–orbit coupling is only in the values that name it, which are single points with any moment along the normal. Each listed charge's lowest state in the main cell was tested by our DFT code's search for lower electronic states. A charged cell is corrected to a lone defect by our own form of the dielectric-slab correction (after Komsa and others, Phys. Rev. X 4, 031044), with r²SCAN+rVV10's static polarisabilities and the far atoms' potentials.", "lab_check_and_known_error": "This kind missed its lab check for levels, sites and ionisation energies, and passed it for the type of doping. The levels were measured by tunnelling in Mo and W dichalcogenides on substrates, while these sheets are free, and are themselves uncertain by 0.1 to 0.35 eV. With spin–orbit shifts added, HSE06's one-electron levels missed 21 measured depths by 0.30 eV on average (14% of the gap, against a mark of 10%), mostly by being shallower, and ordered 87% of clearly different pairs rightly. Its charge transition levels missed 12 by 0.29 eV (15%), the screened hybrid's by 0.27 (14%), and both ordered only 55% rightly. HSE06 had the measured type of doping in 24 of 26 cases, and the site, shape or spin in 10 of 14, some of them measured on thicker crystals, and two hosts' ionisation energies missed by 3% on average. Before doubtful measurements were set aside those were 25 of 29, 10 of 15 and, for three hosts, 6%. No formation energy was checked against a measurement. In r²SCAN+rVV10, and mostly in Mo and W dichalcogenides, a cell about twice as large moved formation energies and levels by 0.02 eV on average (under 1% of the mean energy or gap), though a shallow carrier's can move by 0.2. In that functional VASP repeated 49 formation energies to 0.02 eV on average (0.7% of their mean size), and 99 levels to under 0.01 eV (0.3% of the gap). In 59 cases from across this kind, a search with three times the starts found an HSE06 state that was over 0.1 eV lower (4% of a typical gap) at 10 of 195 charges, by up to 0.85 eV, though at none in a Mo or W dichalcogenide.", "definitions": "A defect counts as named while its guests stay near their sites and no other atom leaves its own by most of a bond. Other defects of the same atoms, such as swaps, weren't searched in full. Charge transition levels are thermodynamic, between the lowest shapes and spins found at each charge, and include the weakly screened energy of charging a sheet in vacuum. Of the band gaps, only the screened hybrid's and G₀W₀'s have that energy too, so a level just beyond another method's edge (a negative depth) can be inside a free sheet's gap. The screened hybrid's depths can be a few tenths of an eV too large, as its gap is mostly wider than G₀W₀'s and lacks spin–orbit coupling. A substrate or a dielectric would narrow the gap, and make donors and acceptors shallower. A carrier spreads over the cell if its mean weight on the outer half of the atoms is over 60% of that on all. A charge that is only such a carrier isn't counted, and a method that doesn't hold a charge has no value for its levels. A defect that is positive at mid-gap acts as a donor, and one that is negative as an acceptor, while a neutral one may still be a deep trap. There two charges are given where a level lies within 0.1 eV, and a neutral defect's spread carrier counts as given up. The screening length is 2π times the in-plane polarisability. One-electron levels are Kohn–Sham eigenvalues above that method's valence band, aligned by the far atoms with no charge correction. They're among the ten bands on either side of the last filled one, less those that spread over the cell. Without spin or spin–orbit coupling each holds two electrons. HSE06's solid reservoirs have r²SCAN+rVV10's cells, which are scaled to its own minimum unless they hold layers, chains or molecules. In a limit that is rich in one of the host's elements, the monolayer sets the other's, and no further compound is considered. A method in which the monolayer is unstable against its elements has no such limits. Heights count from the bent sheet, and nearest atoms are in Å from the defect's middle, with z along the normal. Moments are Hirshfeld's. A small v is a vacancy.", "notes": ["The functionals differ over magnetic metals, and HSE06 suits them least, so formation energies from metallic Co are less sure, though the levels don't rest on that. In HSE06, r²SCAN+rVV10 and rev-vdW-DF2 that metal has 2.0, 1.7 and 1.6 μB, and a cohesion of 3.2, 4.9 and 5.2 eV an atom.", "Co_Mo(+1) is counted, in r²SCAN+rVV10 and the runs that start from it, with another shape. There: One Co lies 0.18 Å sideways from a site of Mo, with 6 S at 2.30 (×4) and 2.35 (×2) Å and 2 Mo at 3.18 Å.", "Co_Mo(+1) has another spin within 0.05 eV in HSE06, so its spin is undecided.", "Co_Mo(+1) has opposed moments in HSE06, which favours them, so it may be a broken-symmetry stand-in for the true spin state. Its largest moment is 0.7 μB there, and 0.7 in r²SCAN+rVV10.", "Co_Mo(0) has opposed moments in HSE06, which favours them, so it may be a broken-symmetry stand-in for the true spin state. Its largest moment is 0.7 μB there, and 0.6 in r²SCAN+rVV10.", "Co_Mo(-1) has opposed moments in HSE06, which favours them, so it may be a broken-symmetry stand-in for the true spin state. Its largest moment is 0.7 μB there, and 0.5 in r²SCAN+rVV10.", "At the charge +2, HSE06 didn't hold a further hole at the defect.", "In r²SCAN+rVV10 the level to the charge -2 lies well inside the conduction band, and isn't listed."], "host_values": {"lattice_constants_Å": {"HSE06": [3.276], "r²SCAN+rVV10": [3.299], "rev-vdW-DF2": [3.297]}, "bonds_in_HSE06_Å": {"Mo–S": [2.42]}, "band_gap_eV": {"HSE06": 1.29, "screened hybrid": 1.76, "r²SCAN+rVV10": 0.88, "rev-vdW-DF2": 0.9, "r²SCAN+rVV10 with spin–orbit coupling": 0.88}, "valence_band_from_the_vacuum_eV": {"HSE06": -6.16, "screened hybrid": -6.36, "r²SCAN+rVV10": -5.9, "rev-vdW-DF2": -5.94, "r²SCAN+rVV10 with spin–orbit coupling": -5.9}, "static_screening_length_in_r²SCAN+rVV10_Å": 46.4, "formation_energy_eV_per_formula_unit": {"HSE06": -2.77, "r²SCAN+rVV10": -2.63, "rev-vdW-DF2": -2.54}}, "formation_energy_when_neutral_eV": {"from hcp Co and bcc Mo": {"HSE06": 4.0, "r²SCAN+rVV10": 3.9, "rev-vdW-DF2": 3.83}, "on the two limits": "They are lower bounds, since a guest's own compounds with the host's elements may form first, which can raise them by several eV.", "Mo-rich, with Co from hcp Co": {"HSE06": 4.0, "r²SCAN+rVV10": 3.9, "rev-vdW-DF2": 3.83}, "S-rich, with Co from hcp Co": {"HSE06": 1.23, "r²SCAN+rVV10": 1.27, "rev-vdW-DF2": 1.29}}, "charge_with_the_Fermi_level_at_mid_gap": {"HSE06": "0", "screened hybrid": "0", "r²SCAN+rVV10": "0", "rev-vdW-DF2": "0"}, "charges_stable_within_the_gap": {"HSE06": [0, -1], "screened hybrid": [1, 0, -1]}, "charge_transition_levels": [{"transition": "(+1/0)", "caution": "Some of these results are doubtful; see the notes after them.", "from_the_vacuum_eV": {"HSE06": -6.19, "screened hybrid": -6.17, "r²SCAN+rVV10": -6.16, "rev-vdW-DF2": -5.99, "r²SCAN+rVV10 with spin–orbit coupling": -6.15}, "above_the_valence_band_eV": {"HSE06": -0.03, "screened hybrid": 0.19, "r²SCAN+rVV10": -0.25, "rev-vdW-DF2": -0.05, "r²SCAN+rVV10 with spin–orbit coupling": -0.25}, "below_the_conduction_band_eV": {"HSE06": 1.32, "screened hybrid": 1.57, "r²SCAN+rVV10": 1.13, "rev-vdW-DF2": 0.95, "r²SCAN+rVV10 with spin–orbit coupling": 1.13}, "notes_on_the_results": {"caution": ["At the charge +1, r²SCAN+rVV10 has another shape or spin than HSE06, and rev-vdW-DF2 starts from that."]}}, {"transition": "(0/-1)", "from_the_vacuum_eV": {"HSE06": -5.33, "screened hybrid": -5.31, "r²SCAN+rVV10": -5.27, "rev-vdW-DF2": -5.34, "r²SCAN+rVV10 with spin–orbit coupling": -5.26}, "above_the_valence_band_eV": {"HSE06": 0.82, "screened hybrid": 1.06, "r²SCAN+rVV10": 0.64, "rev-vdW-DF2": 0.6, "r²SCAN+rVV10 with spin–orbit coupling": 0.64}, "below_the_conduction_band_eV": {"HSE06": 0.46, "screened hybrid": 0.7, "r²SCAN+rVV10": 0.24, "rev-vdW-DF2": 0.3, "r²SCAN+rVV10 with spin–orbit coupling": 0.24}}], "agreement_of_the_methods": "HSE06, r²SCAN+rVV10 and rev-vdW-DF2 agree on the sign of the formation energy from the elements, and span 0.17 eV, or 4% of the largest. HSE06, screened hybrid, r²SCAN+rVV10 and rev-vdW-DF2 agree on its charge at mid-gap. From the vacuum, the 4 functionals' (+1/0) levels span 0.20 eV, or 16% of HSE06's gap. From the vacuum, the 4 functionals' (0/-1) levels span 0.07 eV, or 5% of HSE06's gap.", "states": [{"charge": 1, "method": "HSE06", "net_spin_μB": 2, "structure": "One S lies 1.18 Å inwards and 0.46 Å sideways from a site of S, with 1 S at 2.04 Å, 1 Co at 2.21 Å and 2 Mo at 2.42 Å. One Co lies 0.10 Å along the normal and 0.77 Å sideways from a site of Mo, with 5 S at 2.21, 2.25 (×2) and 2.27 (×2) Å and 2 Mo at 2.77 Å. From it, that site's other neighbours are 1 S at 3.40 Å. Those two sites are 2.42 Å apart.", "largest_moments_μB": ["Mo 0.74", "Mo 0.74", "Co 0.72", "Mo -0.31", "Mo -0.31", "Mo 0.26", "Mo 0.26"], "Bader_charges_e": ["S -0.39", "Co +0.60"], "one_electron_levels_in_the_gap_eV": {"HSE06": ["0.63: up, empty, 65% on Mo, 29% on S, 5% on Co", "1.03: up, empty, 78% on Mo, 21% on S", "0.65: down, empty, 67% on Mo, 29% on S", "0.99: down, empty, 69% on Mo, 28% on S"], "r²SCAN+rVV10 with spin–orbit coupling": ["0.29: empty", "0.37: empty", "0.45: empty", "0.50: empty", "0.56: empty", "0.72: empty", "0.86: empty"]}, "charge_correction_eV": 0.72, "nearest_atoms": ["S 0.50 -0.29 -0.28", "Co -1.41 0.81 -0.11", "S 1.12 -0.65 1.63", "S -2.52 -0.53 -1.53", "S -0.80 2.45 -1.53", "S -0.81 2.37 1.42", "S -2.46 -0.49 1.42", "Mo 1.02 -2.61 0.16", "Mo 2.77 0.42 0.16", "Mo -2.44 3.38 -0.04", "Mo -4.15 0.42 -0.04", "S 2.53 2.29 -1.44", "S -0.71 -3.34 -1.44", "S 2.59 -3.40 -1.44", "S 4.24 -0.54 -1.44", "Mo 0.88 3.36 0.00", "Mo -2.46 -2.44 0.00", "S -4.08 2.35 -1.53", "S -4.06 2.35 1.47"], "next_states_found": [{"higher_by_eV": {"HSE06": 0.01}, "net_spin_μB": 0, "structure": "One S lies 1.22 Å inwards and 0.47 Å sideways from a site of S, with 1 S at 2.04 Å, 1 Co at 2.20 Å and 2 Mo at 2.42 Å. One Co lies 0.10 Å along the normal and 0.77 Å sideways from a site of Mo, with 5 S at 2.20, 2.25 (×3) and 2.27 Å and 2 Mo at 2.77 Å. From it, that site's other neighbours are 1 S at 3.42 Å. Those two sites are 2.42 Å apart. Its moments are opposed (a broken-symmetry state), so this isn't a true gap between multiplets."}, {"higher_by_eV": {"HSE06": 0.15}, "net_spin_μB": 2, "structure": "One Co lies 0.25 Å sideways from a site of Mo, with 6 S at 2.32 (×4) and 2.44 (×2) Å and 2 Mo at 3.14 Å. Its moments are opposed (a broken-symmetry state), so this isn't a true gap between multiplets."}]}, {"charge": 0, "method": "HSE06", "net_spin_μB": 1, "structure": "One S lies 1.23 Å inwards and 0.47 Å sideways from a site of S, with 1 S at 2.03 Å, 1 Co at 2.20 Å and 2 Mo at 2.42 Å. One Co lies 0.10 Å along the normal and 0.78 Å sideways from a site of Mo, with 5 S at 2.20 and 2.25 (×4) Å and 2 Mo at 2.75 and 2.77 Å. From it, that site's other neighbours are 1 S at 3.42 Å. Those two sites are 2.42 Å apart.", "largest_moments_μB": ["Mo 0.74", "Mo 0.66", "Co -0.65", "Mo -0.50", "Mo 0.26", "Mo 0.17", "S 0.07"], "Bader_charges_e": ["S -0.39", "Co +0.59"], "one_electron_levels_in_the_gap_eV": {"HSE06": ["1.17: up, empty, 72% on Mo, 22% on S, 6% on Co", "0.80: down, empty, 69% on Mo, 28% on S", "1.18: down, empty, 60% on Mo, 32% on S, 8% on Co"], "r²SCAN+rVV10 with spin–orbit coupling": ["0.40: empty", "0.64: empty", "0.79: empty"]}, "nearest_atoms": ["S 0.49 -0.30 -0.24", "Co -1.39 0.83 -0.09", "S 1.13 -0.67 1.66", "S -0.80 2.45 -1.53", "S -2.49 -0.53 -1.51", "S -2.43 -0.49 1.41", "S -0.80 2.39 1.43", "Mo 2.77 0.39 0.16", "Mo 1.02 -2.62 0.17", "Mo -2.44 3.37 -0.04", "Mo -4.13 0.41 -0.03", "S 2.52 2.26 -1.44", "S -0.69 -3.35 -1.44", "S 4.24 -0.56 -1.44", "S 2.59 -3.41 -1.44", "Mo 0.88 3.35 0.00", "Mo -2.45 -2.47 0.00", "S -4.07 2.34 -1.53", "S -4.06 2.33 1.47"], "next_states_found": [{"higher_by_eV": {"HSE06": 0.09}, "net_spin_μB": 3, "structure": "One Co lies 0.23 Å sideways from a site of Mo, with 6 S at 2.32 (×4) and 2.65 (×2) Å and 2 Mo at 3.15 Å. Its moments are opposed (a broken-symmetry state), so this isn't a true gap between multiplets."}, {"higher_by_eV": {"HSE06": 0.12}, "net_spin_μB": 3, "structure": "One S lies 1.18 Å inwards and 0.44 Å sideways from a site of S, with 1 S at 2.04 Å, 1 Co at 2.23 Å and 2 Mo at 2.43 Å. One Co lies 0.09 Å along the normal and 0.77 Å sideways from a site of Mo, with 5 S at 2.23 and 2.25 (×4) Å and 2 Mo at 2.76 Å. From it, that site's other neighbours are 1 S at 3.41 Å. Those two sites are 2.42 Å apart."}]}, {"charge": -1, "method": "HSE06", "net_spin_μB": 0, "structure": "One S lies 1.20 Å inwards and 0.49 Å sideways from a site of S, with 1 S at 2.04 Å, 1 Co at 2.19 Å and 2 Mo at 2.43 Å. One Co lies 0.10 Å along the normal and 0.78 Å sideways from a site of Mo, with 5 S at 2.19 and 2.24 (×4) Å and 2 Mo at 2.75 Å. From it, that site's other neighbours are 1 S at 3.39 Å. Those two sites are 2.42 Å apart.", "largest_moments_μB": ["Mo 0.72", "Mo -0.71", "Mo -0.61", "Mo 0.61", "Co -0.41", "Mo 0.17", "Mo 0.12"], "Bader_charges_e": ["S -0.37", "Co +0.58"], "one_electron_levels_in_the_gap_eV": {"HSE06": ["0.07: up, filled, 66% on Mo, 29% on S, 5% on Co", "0.05: down, filled, 68% on Mo, 30% on S"], "r²SCAN+rVV10 with spin–orbit coupling": ["0.15 (×2): filled"]}, "charge_correction_eV": 0.65, "nearest_atoms": ["S 0.48 -0.29 -0.27", "Co -1.40 0.81 -0.10", "S 1.12 -0.65 1.63", "S -0.77 2.43 -1.52", "S -2.48 -0.55 -1.51", "S -0.78 2.35 1.40", "S -2.41 -0.50 1.40", "Mo 1.01 -2.62 0.17", "Mo 2.77 0.42 0.17", "Mo -2.41 3.37 -0.04", "Mo -4.12 0.40 -0.04", "S 2.55 2.26 -1.44", "S -0.68 -3.35 -1.44", "S 2.60 -3.40 -1.44", "S 4.24 -0.55 -1.44", "S -4.05 2.33 -1.53", "Mo 0.92 3.37 0.00", "Mo -2.45 -2.50 0.00", "S -4.03 2.33 1.46"], "next_states_found": [{"higher_by_eV": {"HSE06": 0.13}, "net_spin_μB": 2, "structure": "One S lies 1.22 Å inwards and 0.49 Å sideways from a site of S, with 1 S at 2.04 Å, 1 Co at 2.19 Å and 2 Mo at 2.44 Å. One Co lies 0.09 Å along the normal and 0.78 Å sideways from a site of Mo, with 5 S at 2.19 and 2.24 (×4) Å and 2 Mo at 2.75 Å. From it, that site's other neighbours are 1 S at 3.42 Å. Those two sites are 2.42 Å apart. Its moments are opposed (a broken-symmetry state), so this isn't a true gap between multiplets."}, {"higher_by_eV": {"HSE06": 0.18}, "net_spin_μB": 4, "structure": "One Co lies 0.21 Å sideways from a site of Mo, with 6 S at 2.31 (×4), 2.65 and 2.67 Å and 4 Mo at 3.17 (×2) and 3.34 (×2) Å."}]}], "lowest_neutral_shapes_of_the_search": [{"method": "r²SCAN+rVV10, roughly, in the small cell", "above_the_lowest_eV": 0.0, "net_spin_μB": 1, "structure": "One S lies 1.26 Å inwards and 0.53 Å sideways from a site of S, with 1 S at 2.06 Å, 1 Co at 2.13 Å and 2 Mo at 2.42 Å. One Co lies 0.12 Å along the normal and 0.75 Å sideways from a site of Mo, with 5 S at 2.13, 2.23 (×3) and 2.25 Å and 2 Mo at 2.74 and 2.76 Å. From it, that site's other neighbours are 1 S at 3.42 Å. Those two sites are 2.43 Å apart."}, {"method": "r²SCAN+rVV10, roughly, in the small cell", "above_the_lowest_eV": 0.06, "net_spin_μB": 3, "structure": "One Co lies 0.28 Å sideways from a site of Mo, with 6 S at 2.29 (×4), 2.61 and 2.66 Å and 2 Mo at 3.08 Å."}, {"method": "r²SCAN+rVV10, roughly, in the small cell", "above_the_lowest_eV": 0.08, "net_spin_μB": 3, "structure": "One Co lies on a site of Mo, with 6 S at 2.32 Å and 5 Mo at 3.34 (×2) and 3.36 (×3) Å."}, {"method": "r²SCAN+rVV10, roughly, in the small cell", "above_the_lowest_eV": 0.12, "net_spin_μB": 1, "structure": "One Co lies 0.24 Å along the normal and 0.53 Å sideways from a site of Mo, with 5 S at 2.21, 2.25 (×2), 2.29 and 2.44 Å and 3 Mo at 2.90, 2.93 and 3.30 Å. From it, that site's other neighbours are 1 S at 3.44 Å."}], "run_times": ["r²SCAN+rVV10 single point in our DFT code (48 atoms): 20 s on 4 vCPUs (AMD EPYC).", "r²SCAN+rVV10 rough relaxations of the search, up to eight in turn, in our DFT code, 20 runs (48 atoms): 75 to 1,518 s each on 4 vCPUs (AMD EPYC 9755).", "relaxations with a learned potential, and not DFT (48 atoms): 3 s on one shared H100.", "r²SCAN+rVV10 single point in our DFT code, 5 runs (108 atoms): 31 to 349 s each on 16 vCPUs (AMD EPYC, AMD EPYC 9755).", "r²SCAN+rVV10 relaxation in our DFT code, 22 runs (108 atoms): 101 to 498 s each on 16 vCPUs (AMD EPYC 9755, Intel Xeon 6975P-C, Intel Xeon Platinum 8488C).", "HSE06 single point in our DFT code (108 atoms): 11 s on one H200.", "HSE06 relaxation in our DFT code, 19 runs (108 atoms): 13 to 39 s each on one H100.", "HSE06 search for a lower electronic state in our DFT code, 4 runs (108 atoms): 51 to 78 s each on one H100.", "r²SCAN+rVV10 search for a lower electronic state in our DFT code, 7 runs (108 atoms): 474 to 1,305 s each on 16 vCPUs (AMD EPYC 9755, Intel Xeon 6975P-C).", "screened hybrid single point in our DFT code (108 atoms): 25 s on one H200.", "screened hybrid single point with a search for a lower electronic state in our DFT code, 3 runs (108 atoms): 132 to 137 s each on one H100.", "rev-vdW-DF2 single point in our DFT code (108 atoms): 31 s on 16 vCPUs (AMD EPYC).", "rev-vdW-DF2 relaxation with a search for a lower electronic state in our DFT code, 3 runs (108 atoms): 294 to 308 s each on 16 vCPUs (AMD EPYC 9755).", "r²SCAN+rVV10 spin–orbit single point in our DFT code (108 atoms): 10 s on one H200.", "r²SCAN+rVV10 spin–orbit single point with a search for a lower electronic state in our DFT code, 3 runs (108 atoms): 44 to 57 s each on one H100."]}